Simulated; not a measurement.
{"formula": "LaNi2GeP", "space_group": "P4/nmm", "property": "Bader charges", "method": {"name": "r²SCAN, with Bader's analysis of the density", "program": "our DFT code", "known_error": "In our tests on over 100 crystals, our DFT code's and VASP's mean charges of an element differed by 0.01 e in the median, and by about 0.3 e at most, in perchlorates, where our DFT code's match a calculation with all the electrons."}, "notes": ["Sites are numbered by element in the order of the structure's list, and are given only where an element's atoms differ by 0.05 e or more.", "A Bader charge is not an oxidation state: in a salt it's usually smaller, and in an alloy it also counts how the atoms share the space.", "Our own script averages the atoms' charges, and gives any maximum of the density on a bond between two like atoms of a non-metal or metalloid to those atoms.", "Electrons between the atoms, as in an electride, count as an atom's unless the density has a maximum there."], "caution": "The crystal's structure or ground state is in some doubt; see the notes after the results.", "structure": {"origin_choice": 2, "cell": {"a": 4.078, "c": 9.637}, "sites": [["La", "2c", 0.25, 0.25, 0.2402], ["Ni", "2a", 0.75, 0.25, 0], ["Ni", "2c", 0.25, 0.25, 0.6351], ["Ge", "2b", 0.75, 0.25, 0.5], ["P", "2c", 0.25, 0.25, 0.8762]], "relaxed_in": "r²SCAN", "starting_structure": "a calculated one from the Open Quantum Materials Database"}, "values": {"mean_charges_e": {"La": 1.54, "Ni": -0.21, "Ge": -0.22, "P": -0.91}, "charges_of_unlike_sites_e": {"Ni1": 0.0, "Ni2": -0.41}, "mean_basin_volumes_Å3": {"La": 19.5, "Ni": 13.0, "Ge": 16.8, "P": 17.8}}, "ground_state": {"method": "r²SCAN", "program": "our DFT code", "energy_above_hull_meV_per_atom": 0, "magnetic_order": "none"}, "notes_on_the_results": {"notes": ["The remaining notes are on the crystal's structure and ground state.", "Learned potentials relaxed some other structures of this formula and put them higher, and DFT didn't calculate them, so one may still be lower."]}, "run_times": {"this_property": ["Our DFT code, r²SCAN single point with Bader charges (10 atoms, 576 k-points): 39 s on 4 vCPUs (AMD EPYC)."]}}